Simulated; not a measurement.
{"formula": "Sc6Ni2Cu", "space_group": "Immm", "property": "optical response and colour of a metal", "method": {"name": "r²SCAN", "program": "dft", "known_error": "In our tests on 21 metals, its reflectance near 633 nm missed the measured one by 4 percentage points in the median, but by 19 to 28 in copper, TiN and AuAl₂, and in an earlier test by 38 in VN."}, "notes": ["The spectrum is that of independent particles, without local fields or spin–orbit coupling. The free electrons' damping isn't calculated, but taken as 0.1 eV. The transitions between bands are smeared by 0.1 eV, and their lifetimes, which would smooth peaks and dips, are left out.", "A reflectance is a flat surface's at normal incidence, and the colour is that of its mirror reflection in daylight. They and ε are means over polarisations. The film is free-standing and has that mean ε, and the sunlight is AM1.5G. The sphere is far smaller than the wavelength, and a value for a range is a mean over photon energy.", "The lowest plasmon is taken as the first energy at which ε₁ rises through zero with an ε₂ under 2, or under 5 if that zero is sharp. The strongest peak of energy loss can lie far higher. Over 8 eV ε₁ often grazes zero, so the plasmon can be many eV wide, and another zero could have counted. Its energy hasn't been tested against measurement."], "structure": {"cell": {"a": 8.714, "b": 8.75, "c": 9.032}, "sites": [["Sc", "8l", 0, 0.2029, 0.1721], ["Sc", "8m", 0.3063, 0, 0.2421], ["Sc", "8n", 0.3201, 0.2757, 0], ["Ni", "4e", 0.1511, 0, 0], ["Ni", "4i", 0, 0, 0.3741], ["Cu", "2b", 0, 0.5, 0.5], ["Cu", "2d", 0.5, 0, 0.5]], "relaxed_in": "r²SCAN", "starting_structure": "a calculated one from the Alexandria database"}, "values": {"unscreened_plasma_energy_of_free_electrons_eV": 1.61, "least_unscreened_plasma_energy_over_polarisations_eV": 1.49, "polarisation_of_plasmon_and_onset": "along b", "lowest_plasmon_eV": 13.17, "interband_onset_eV": null, "reflectance_percent": {"450 nm": 49, "550 nm": 54, "633 nm": 55, "650 nm": 55}, "permittivity_at_633_nm": {"ε1": -2.7, "ε2": 18}, "interband_ε2": {"0.5 eV": 67, "0.75 eV": 47, "1 eV": 40, "1.25 eV": 33, "1.5 eV": 25, "2 eV": 18, "3 eV": 11, "5 eV": 5.6}, "plasmonic_quality_−ε1/ε2_at_633_nm": 0.15, "colour_CIELAB": {"L*": 78, "a*": 0, "b*": 5, "C*": 5}, "sunlight_absorbed_by_an_opaque_piece_percent": 42, "daylight_through_a_10_nm_film_percent": 28, "width_of_hyperbolic_range_eV": 0.0, "absorption_of_a_small_sphere_in_water_um2_per_um3": {"400 to 700 nm": 19, "700 to 1350 nm": 5.4}, "mean_interband_ε2_from_800_to_2500_nm": 41}, "ground_state": {"method": "r²SCAN", "program": "dft", "energy_above_hull_meV_per_atom": 29, "magnetic_order": "none"}, "notes_on_the_results": {"notes": ["The free electrons' plasma energy is 1.61 eV (1.5 along a, 1.7 along b and 1.7 along c). The plasmon is given for light polarised along b, where the crystal conducts best. That polarisation's ε₁ first rises through zero at 0.83 eV, but with an ε₂ of 34 that is too damped to count as a plasmon. The lowest zero that is sharp, or has little loss, is the plasmon at 13.17 eV.", "For light polarised along b, the ε₂ of the transitions between bands is already over 1 at 0.3 eV, the lowest energy that is looked at, so no onset is given. A clear window, in which it stays under 1 just above the plasmon, is looked for only where the plasmon lies under 5 eV.", "At 633 nm, by axis, ε is 1.7 + 19i along a, −1.9 + 15i along b and −7.9 + 21i along c. Depending on the polarisation, it reflects 52% along a, 51% along b and 63% along c, a contrast of 11 points by the unrounded values.", "The absorption of a small sphere of it in water has no strong, clear peak between 0.5 and 5 eV, but rises to 91 μm² per μm³ by 5 eV. The sphere's plasmon needs ε₁ near −3.5 and a small ε₂.", "From 2.56 eV to 3.14 eV, ε₁ is negative for one polarisation and positive for another, and that is the widest of several such stretches. But to count as hyperbolic it has to be larger in size than ε₂ in both, and no such range is 0.05 eV wide. Within that stretch it comes nearest at 2.92 eV, where ε is −2.6 + 11i along a, 1.6 + 12i along b and −2.3 + 11i along c."]}, "run_times": {"this_property": ["r²SCAN single point with independent-particle optics (18 atoms, 192 k-points, 48-point k-mesh for the optics, 302 bands, k·p interpolation between the k-points): 62 s on 16 vCPUs (AMD EPYC)."]}}